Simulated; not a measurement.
{"formula": "SrMg2Ga2", "space_group": "I4/mmm", "property": "plasma frequency and Fermi velocity", "method": {"name": "r²SCAN", "program": "The DFT code and BoltzTraP2 26.3.1", "known_error": "In our tests on 28 metals, its plasma frequencies missed the measured ones by 13% in the median and were mostly too high, most of all in the magnets Fe and FeSn, at 1.7 and 2.6 times the measured."}, "notes": ["BoltzTraP2 interpolated the bands from 387 irreducible k-points. The sums over the Fermi surface are at 300 K, without spin–orbit coupling. The plasma frequency is Drude's, unscreened. All electrons are taken to have one mean free path λ, which isn't calculated. Correlations that make electrons heavier are left out."], "structure": {"cell": {"a": 4.543, "c": 11.651}, "sites": [["Sr", "2a", 0, 0, 0], ["Mg", "4d", 0, 0.5, 0.25], ["Ga", "4e", 0, 0, 0.393]], "relaxed_in": "r²SCAN", "starting_structure": "a calculated one from the Open Quantum Materials Database"}, "values": {"plasma_frequency_eV": 5.13, "rms_fermi_velocity_1e5_m_per_s": 7.66, "resistivity_times_mean_free_path_1e-16_ohm_m2": 14.8, "lowest_plasma_frequency_eV": 4.54, "highest_plasma_frequency_eV": 6.14, "resistivity_times_mean_free_path_along_best_axis_1e-16_ohm_m2": 10.8, "resistivity_times_mean_free_path_along_worst_axis_1e-16_ohm_m2": 18.1}, "ground_state": {"method": "r²SCAN", "program": "dft", "energy_above_hull_meV_per_atom": 0, "magnetic_order": "none"}, "notes_on_the_results": {"notes": ["The plasma frequency is 4.54 eV in the ab plane and 6.14 along c, with a root mean square of 5.13. On their own k-mesh, these sums have 0.41 states per eV and atom at the Fermi level.", "The resistivity times λ is 18.1 × 10⁻¹⁶ Ω m² in the ab plane and 10.8 along c, with a harmonic mean of 14.8."]}, "run_times": {"this_property": ["r²SCAN single point with band energies, 4 runs (5 atoms, 400 k-points): from 9 s (bands at 65 k-points) to 17 s (bands at 320 k-points) on 4 vCPUs (AMD EPYC), summing to 53 s.", "r²SCAN single point with band energies (5 atoms, 400 k-points, bands at 387 k-points): 6 s on 16 vCPUs (AMD EPYC).", "BoltzTraP2, band interpolation and Boltzmann transport, 3 runs (5 atoms, 4 bands): from 8 s (65 irreducible k-points) to 10 s (387 irreducible k-points) on 4 vCPUs (AMD EPYC), summing to 26 s.", "Together these used 6.9 vCPU-minutes."]}}